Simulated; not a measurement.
{"material": "amorphous SiO₂/largely crystalline HfO₂ with an oxide layer of 75% Ge and 25% Al", "family": "dipole layers between amorphous silica and largely crystalline hafnia", "design": {"dopant": "Ge", "codopant": "Al", "share": 25}, "added_cations_1e14_per_cm2": {"Al": 1.81, "Ge": 5.44}, "method": "Learned potentials made this structure. NEP89 quenched the two films, and PET-MAD relaxed them, and then, with every mass set to 25 u, melted the middle of the stack at 5000 K, held it at 3200 K for 4.5 ps, cooled it to 1400 K in 9 ps and then to 100 K, and relaxed it. r²SCAN at 500 eV (PAW, Γ point, dipole correction) then relaxed it for up to 12 steps, towards 0.12 eV/Å. Atoms tagged 0 stayed where the potentials put them, and those tagged 2 moved as one body. The undoped stacks' and crystalline oxides' values were calculated beforehand in the DFT code, with the same PAW files. A threshold shift is the vacuum step of a blank, which is the same stack with a layer of HfO₂, less this stack's.", "check_against_measurements": "This method missed its check: for six elements, differences between mean shifts were 0.32 V off, where 0.25 was allowed and predicting no change gives 0.44. That supports a large change's direction, and not its size. The other quantities are unchecked. Measured with Al alone, in other stacks: +40 mV for each 10¹⁴/cm² (Suarez-Segovia et al., IEEE Electron Device Letters), and +0.12 V for 0.56 nm of its oxide (Zheng et al., IEEE Transactions on Electron Devices, 2022). No measured shift was compared for Ge.", "limits": "There is no silicon channel, gate metal or fixed charge, and the layer was put at the interface by hand. The potentials have no explicit long-range electrostatics. PET-MAD's energies favour large dipoles more than r²SCAN's do, so it probably exaggerates differences between layers. The slab's free faces can set its gap. The melt's height is fixed by an assumed volume for each oxide, which the added thickness mostly repeats.", "note": "This is one small glass. Its step scatters from glass to glass by 0.6 to 1.2 V, depending on the layer, so only the mean of many is a prediction. A state's shares are as the DFT code divides it among the atoms, and another division would give other shares.", "zero_of_the_shifts": "The blank only adds HfO₂ to HfO₂, which should shift nothing, yet its vacuum step lies 0.26 ± 0.05 V from that of the stack with no layer, for an unknown cause. So the zero of these shifts is unsure by about that much, and those from the blank were mostly more negative than the measured ones.", "threshold_shift_of_all_cells_V": {"mean": 0.017, "standard_error": 0.077, "cells": 126, "mean_from_the_stack_with_no_layer": 0.277}, "r2SCAN": {"vacuum_step_hafnia_less_silica_eV": -2.158, "slab_gap_eV": 3.411, "highest_filled_state_shares": {"O": 0.95, "Si": 0.02, "Hf": 0.02, "Al": 0.01, "Ge": 0.0}, "lowest_empty_state_shares": {"O": 0.57, "Si": 0.01, "Hf": 0.16, "Al": 0.01, "Ge": 0.25}, "threshold_shift_V": 0.928, "largest_force_left_eV_per_angstrom": 0.616, "dopants": {"Al": {"effective_coordination_number": 3.77, "oxygen_bond_angstrom": 1.753, "share_of_its_oxygens_on_Si": 0.5, "share_of_its_oxygens_on_Hf": 0.38}, "Ge": {"effective_coordination_number": 4.33, "oxygen_bond_angstrom": 1.799, "share_of_its_oxygens_on_Si": 0.35, "share_of_its_oxygens_on_Hf": 0.5}}, "Si_O_Si_bridges": 42, "oxygens_on_one_Si": 12, "O_O_bonds": 0}, "structure_from_the_learned_potentials": {"cell_angstrom": [10.5, 10.5, 29.0], "elements": "O Si O O Si Si O O O O O Si O Si O Si O O Si O O O O Si Si O Si O Si O Si O O O Si Si O O Si O O O Si O Si O Si Si Si O O O Si Si O O O Si O O O O O O O Si O O O O O O O O O Hf Hf O O O O O O O O Hf O O O O O O O Hf O O O O O O Hf Hf O O O O Hf O Hf Hf O O O Hf Hf O O O O Hf O O O Hf O Hf O O O Hf Hf Hf O Hf O Hf O Hf Hf Hf Hf O O Hf O Al O Ge Ge O O Ge Al Ge O O O O O Ge O O Ge O O O O", "tags": "10000011001001100010110110111100101010111001000100110000111000100000101021221112222212211222121221111221111112211112122111212222222222111122111111111111111111111111111", "positions_angstrom": [[8.441, 9.387, 9.646], [5.124, 1.172, 6.242], [5.323, 3.706, 8.58], [8.865, 1.651, 5.945], [7.66, 2.62, 6.464], [10.136, 1.412, 6.915], [8.514, 1.274, 12.879], [3.938, 0.45, 10.355], [8.237, 4.099, 6.211], [4.528, 6.225, 8.586], [8.881, 7.72, 14.218], [8.641, 9.618, 8.072], [7.549, 8.554, 5.22], [2.785, 5.072, 13.385], [2.972, 3.791, 12.345], [0.167, 6.698, 8.606], [8.772, 8.165, 7.37], [3.753, 8.69, 9.047], [2.913, 10.012, 9.48], [9.89, 0.076, 7.793], [9.548, 4.326, 10.121], [4.969, 1.188, 12.633], [0.75, 8.021, 7.81], [9.091, 7.628, 12.655], [1.057, 9.562, 12.023], [2.434, 0.303, 8.105], [7.215, 8.86, 10.574], [7.76, 8.069, 11.848], [2.129, 3.918, 10.943], [3.244, 4.311, 9.888], [5.025, 7.752, 8.63], [9.002, 6.321, 5.401], [6.398, 2.123, 10.375], [10.246, 2.674, 7.943], [10.07, 1.1, 13.444], [6.013, 2.256, 8.776], [0.488, 0.562, 12.217], [3.163, 4.462, 7.182], [10.166, 2.893, 9.6], [1.13, 5.112, 11.382], [6.451, 10.202, 11.064], [3.552, 1.296, 5.861], [1.809, 5.321, 6.88], [2.979, 6.168, 18.224], [9.44, 5.14, 6.43], [1.423, 5.681, 8.433], [2.34, 0.419, 6.496], [10.136, 5.548, 11.019], [8.935, 7.883, 5.761], [7.305, 10.165, 7.347], [1.735, 9.546, 10.517], [0.283, 2.489, 13.937], [4.047, 4.688, 8.574], [1.264, 8.144, 6.26], [5.156, 1.198, 7.88], [0.493, 4.634, 6.16], [6.222, 7.929, 9.701], [4.916, 10.434, 11.559], [9.137, 1.858, 10.307], [9.471, 5.82, 7.907], [0.996, 1.225, 6.09], [10.416, 8.448, 5.357], [9.326, 6.026, 12.312], [2.024, 6.709, 6.014], [6.22, 2.295, 5.752], [6.49, 9.203, 6.299], [7.465, 2.416, 8.068], [5.609, 8.139, 7.154], [10.225, 6.902, 10.107], [2.268, 9.375, 5.973], [1.174, 2.78, 10.252], [5.518, 10.246, 5.564], [4.352, 4.976, 23.73], [0.519, 5.362, 20.043], [6.836, 10.225, 21.962], [8.311, 3.226, 23.349], [6.952, 7.381, 18.119], [5.407, 5.604, 16.553], [3.018, 9.658, 16.281], [1.586, 3.222, 21.964], [4.354, 8.474, 23.727], [6.833, 3.227, 21.967], [9.559, 3.234, 21.762], [4.354, 1.475, 23.727], [2.176, 3.539, 19.219], [5.721, 4.976, 22.257], [4.312, 10.228, 21.77], [2.861, 1.196, 19.262], [4.484, 7.889, 14.613], [1.586, 6.722, 21.966], [1.912, 1.47, 23.777], [9.606, 1.478, 23.716], [1.336, 1.666, 16.3], [0.473, 4.973, 22.249], [5.493, 0.314, 15.276], [7.166, 8.477, 23.778], [1.911, 4.97, 23.779], [5.845, 8.304, 16.707], [0.159, 8.433, 20.154], [5.908, 3.037, 14.813], [8.646, 4.585, 17.266], [0.476, 8.472, 22.246], [4.308, 6.728, 21.771], [0.317, 0.011, 17.901], [5.617, 8.022, 19.667], [0.244, 8.269, 16.238], [4.323, 3.912, 16.23], [7.47, 3.116, 17.783], [9.665, 10.128, 19.546], [0.476, 1.472, 22.246], [7.167, 1.475, 23.777], [4.063, 5.089, 14.47], [10.212, 6.131, 17.685], [4.037, 10.228, 19.637], [1.064, 1.932, 18.393], [1.912, 8.474, 23.777], [5.44, 1.55, 20.091], [6.835, 6.725, 21.967], [1.589, 10.223, 21.961], [1.353, 5.071, 18.149], [10.157, 0.066, 14.676], [4.899, 4.976, 20.04], [9.605, 4.978, 23.723], [6.525, 1.53, 18.355], [9.606, 8.474, 23.718], [8.312, 6.724, 23.35], [4.306, 3.231, 21.772], [9.559, 6.726, 21.762], [7.164, 4.975, 23.78], [3.057, 3.221, 23.356], [8.312, 10.224, 23.347], [5.724, 1.475, 22.255], [9.562, 10.226, 21.762], [3.059, 10.222, 23.353], [8.479, 8.386, 18.8], [4.039, 3.185, 19.708], [0.175, 1.346, 20.087], [3.961, 6.883, 19.739], [3.058, 6.722, 23.356], [5.724, 8.476, 22.255], [1.024, 10.006, 16.01], [10.368, 3.518, 17.766], [8.468, 4.148, 15.294], [9.624, 6.746, 19.627], [3.438, 2.404, 14.897], [3.427, 8.137, 13.171], [8.018, 6.594, 16.551], [5.297, 6.398, 14.957], [4.74, 9.587, 16.324], [7.446, 3.626, 12.397], [4.461, 9.023, 12.115], [4.91, 1.618, 14.277], [9.366, 7.396, 15.803], [7.834, 2.149, 11.461], [2.354, 4.009, 16.576], [6.585, 5.776, 13.936], [2.994, 8.622, 19.742], [5.141, 10.483, 17.916], [1.531, 4.629, 14.324], [1.548, 2.987, 15.092], [2.875, 6.538, 12.773], [7.971, 0.519, 19.065], [7.254, 4.138, 14.058], [4.806, 2.885, 17.86], [10.327, 8.522, 12.132], [7.909, 5.752, 18.998], [2.051, 9.224, 13.278]]}, "structure_after_r2SCAN": {"cell_angstrom": [10.5, 10.5, 29.0], "elements": "O Si O O Si Si O O O O O Si O Si O Si O O Si O O O O Si Si O Si O Si O Si O O O Si Si O O Si O O O Si O Si O Si Si Si O O O Si Si O O O Si O O O O O O O Si O O O O O O O O O Hf Hf O O O O O O O O Hf O O O O O O O Hf O O O O O O Hf Hf O O O O Hf O Hf Hf O O O Hf Hf O O O O Hf O O O Hf O Hf O O O Hf Hf Hf O Hf O Hf O Hf Hf Hf Hf O O Hf O Al O Ge Ge O O Ge Al Ge O O O O O Ge O O Ge O O O O", "tags": "10000011001001100010110110111100101010111001000100110000111000100000101021221112222212211222121221111221111112211112122111212222222222111122111111111111111111111111111", "positions_angstrom": [[8.408, 9.392, 9.653], [5.124, 1.172, 6.242], [5.323, 3.706, 8.58], [8.865, 1.651, 5.945], [7.66, 2.62, 6.464], [10.136, 1.412, 6.915], [8.23, 1.208, 12.787], [3.816, 0.436, 10.386], [8.237, 4.099, 6.211], [4.528, 6.225, 8.586], [8.778, 7.38, 14.238], [8.641, 9.618, 8.072], [7.549, 8.554, 5.22], [2.586, 5.034, 13.361], [2.959, 3.824, 12.29], [0.167, 6.698, 8.606], [8.772, 8.165, 7.37], [3.753, 8.69, 9.047], [2.856, 9.974, 9.472], [9.89, 0.076, 7.793], [9.497, 4.31, 10.026], [4.869, 1.0, 12.71], [0.75, 8.021, 7.81], [8.996, 7.46, 12.68], [0.867, 9.453, 11.936], [2.434, 0.303, 8.105], [7.188, 8.827, 10.574], [7.734, 8.087, 11.882], [2.087, 3.908, 10.904], [3.204, 4.292, 9.852], [5.025, 7.752, 8.63], [9.002, 6.321, 5.401], [6.297, 2.007, 10.35], [10.246, 2.674, 7.943], [9.768, 0.896, 13.273], [6.013, 2.256, 8.776], [0.123, 0.366, 11.998], [3.163, 4.462, 7.182], [10.128, 2.871, 9.588], [1.053, 5.077, 11.326], [6.321, 10.103, 11.055], [3.552, 1.296, 5.861], [1.809, 5.321, 6.88], [2.835, 5.312, 17.819], [9.44, 5.14, 6.43], [1.423, 5.681, 8.433], [2.34, 0.419, 6.496], [10.061, 5.51, 10.946], [8.935, 7.883, 5.761], [7.305, 10.165, 7.347], [1.664, 9.439, 10.492], [0.057, 2.252, 13.729], [4.047, 4.688, 8.574], [1.264, 8.144, 6.26], [5.156, 1.198, 7.88], [0.493, 4.634, 6.16], [6.232, 7.865, 9.696], [4.798, 10.338, 11.55], [9.062, 1.876, 10.297], [9.471, 5.82, 7.907], [0.996, 1.225, 6.09], [10.416, 8.448, 5.357], [9.16, 5.892, 12.2], [2.024, 6.709, 6.014], [6.22, 2.295, 5.752], [6.49, 9.203, 6.299], [7.465, 2.416, 8.068], [5.609, 8.139, 7.154], [10.186, 6.896, 10.09], [2.268, 9.375, 5.973], [1.128, 2.743, 10.265], [5.518, 10.246, 5.564], [3.911, 4.398, 23.356], [0.103, 4.83, 19.714], [6.396, 9.647, 21.588], [7.871, 2.647, 22.975], [6.651, 6.861, 17.74], [5.237, 5.525, 16.588], [2.802, 9.445, 16.056], [1.146, 2.644, 21.589], [3.913, 7.896, 23.352], [6.393, 2.648, 21.592], [9.118, 2.656, 21.388], [3.914, 0.897, 23.353], [1.8, 2.974, 18.937], [5.281, 4.398, 21.883], [3.871, 9.649, 21.396], [2.494, 0.611, 18.852], [4.207, 7.884, 14.48], [1.146, 6.144, 21.592], [1.471, 0.892, 23.403], [9.166, 0.899, 23.341], [1.138, 1.248, 15.979], [0.032, 4.394, 21.874], [5.327, 0.366, 15.513], [6.725, 7.898, 23.404], [1.47, 4.392, 23.404], [5.792, 7.917, 16.127], [-0.201, 7.936, 19.794], [5.654, 3.064, 14.683], [8.293, 4.07, 16.986], [0.035, 7.893, 21.872], [3.867, 6.149, 21.397], [-0.072, -0.464, 17.489], [5.329, 7.412, 19.343], [0.284, 7.796, 15.909], [3.892, 3.943, 16.236], [7.093, 2.612, 17.38], [9.265, 9.64, 19.119], [0.036, 0.893, 21.871], [6.726, 0.896, 23.402], [3.774, 5.181, 14.568], [9.96, 5.747, 17.304], [3.617, 9.611, 19.261], [0.717, 1.392, 18.026], [1.471, 7.895, 23.403], [5.045, 0.962, 19.667], [6.395, 6.147, 21.593], [1.148, 9.644, 21.586], [0.96, 4.524, 17.895], [9.82, -0.21, 14.433], [4.608, 4.363, 19.733], [9.164, 4.399, 23.348], [6.103, 0.987, 17.823], [9.166, 7.896, 23.344], [7.872, 6.145, 22.976], [3.866, 2.652, 21.398], [9.118, 6.148, 21.387], [6.724, 4.397, 23.406], [2.616, 2.643, 22.982], [7.872, 9.645, 22.973], [5.283, 0.896, 21.881], [9.122, 9.648, 21.387], [2.618, 9.643, 22.979], [8.167, 7.899, 18.44], [3.679, 2.578, 19.34], [-0.198, 0.798, 19.728], [3.745, 6.229, 19.351], [2.618, 6.143, 22.982], [5.284, 7.897, 21.881], [0.814, 9.61, 15.586], [10.013, 3.052, 17.498], [8.242, 3.85, 15.027], [9.265, 6.278, 19.303], [3.227, 2.356, 14.742], [3.159, 8.11, 13.051], [7.806, 6.126, 16.288], [5.187, 6.445, 14.998], [4.511, 9.234, 15.962], [7.236, 3.643, 12.234], [4.258, 8.923, 12.029], [4.754, 1.579, 14.303], [9.347, 6.852, 15.776], [7.713, 2.16, 11.388], [1.884, 3.633, 16.323], [6.3, 5.73, 13.848], [2.681, 7.908, 19.316], [4.88, 9.711, 17.711], [1.311, 4.411, 14.125], [1.35, 2.696, 14.838], [2.591, 6.519, 12.78], [7.588, 0.047, 18.583], [6.971, 4.086, 13.893], [4.44, 2.46, 17.485], [10.316, 8.269, 12.2], [7.585, 5.264, 18.685], [1.847, 9.292, 13.278]]}, "run_times": ["melt and quench of 2 cells with the learned potential PET-MAD, 64 runs (167 atoms): 1,915 to 5,042 s each on 4 vCPUs (AMD EPYC, Intel Xeon).", "r²SCAN relaxation, 128 runs (167 atoms): 102 to 1,306 s each on 16 vCPUs (AMD EPYC, Intel Xeon).", "HSE06 single point, 4 runs (167 atoms): 376 to 426 s each on 16 vCPUs (AMD EPYC)."]}